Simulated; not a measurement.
{"formula": "GeTeSe", "space_group": "P1", "property": "lattice thermal conductivity", "of": {"temperature_K": 300}, "method": {"name": "the phonons' Boltzmann equation with three-phonon, four-phonon and isotope scattering, and wave-like tunnelling between branches, on forces from r²SCAN+rVV10", "program": "The DFT code, phono3py 4.13 and FourPhonon 1.3, with our own scripts for the force constants", "known_error": "In our test of r²SCAN+rVV10 near 300 K on 14 crystals of layers or chains, and none of molecules, it was typically a factor of 1.4 from the measured value, and mostly too high."}, "notes": ["Te and Se are ordered here on sites with like surroundings, over which a real sample may mix them at random. The conductivity is the ordered model's. Scattering by disorder is left out, so the disordered alloy's may be several times lower, above all where it mixes unlike masses.", "The conductivity is a mean over directions, for the perfect lattice as it is at 0 K, whether or not that survives to this temperature.", "The force constants were fitted to the forces in 296 randomly displaced supercells, with Born charges found by perturbation theory with r²SCAN.", "Across weak bonds the value is the least sure: in three layered crystals, other random supercells moved it by 11 to 24%, and the ratio of the best direction to the worst by up to 37%.", "The strongest bonds set the cubic forces' share, which says little of a loosely held atom.", "The carriers' medians are weighted by the heat that each mode carries, and that of the free path needn't be the product of the other two. These medians follow whichever modes still carry the heat, so more scattering can raise them.", "The carriers' speed along a direction is only its part that way, and the figures that name no direction are of the mean.", "Branches are counted from the lowest at each wavevector.", "The phonons' mesh has 1,881 wavevectors, and a listed mode's share of the heat is that of all its equivalent wavevectors together. The modes nearest Γ also stand for the longer waves that the mesh misses, so their shares, and those of the lowest frequencies, depend on the mesh. The four-phonon rates are sampled at random, so the lifetime and share of a mode that is scattered mostly that way can be far off.", "Tunnelling between branches is in the conductivity, and is left out of the shares of the heat and of the medians.", "The grains' walls are taken to scatter every phonon. The values by axis within one grain include tunnelling.", "An element's sites are numbered in the order in which the structure lists them.", "Wavevectors q are in the reciprocal axes of the conventional cell.", "The values leave out spin–orbit coupling."], "caution": "The crystal's structure or ground state is in some doubt; see the notes after the results.", "values": {"conductivity_W_per_m_K": 2.3, "conductivity_by_axis_W_per_m_K": {"a": 4.8, "b": 1.6, "c": 0.75}, "principal_conductivities_W_per_m_K": [0.57, 1.6, 4.8], "isotopically_pure_conductivity_W_per_m_K": 2.4, "conductivity_in_100_nm_grains_W_per_m_K": 1.8, "conductivity_by_axis_within_one_100_nm_grain_W_per_m_K": {"a": 4.0, "b": 1.2, "c": 0.57}, "frequency_below_which_heat_is_carried_in_100_nm_grains_cm-1": {"50%": 47, "90%": 87}, "percent_of_heat_by_the_lowest_three_branches_in_100_nm_grains": 52, "lattice_thermal_diffusivity_mm2_per_s": 1.8, "isochoric_heat_capacity_MJ_per_m3_K": 1.28, "heat_carriers": {"median_free_path_nm": 14, "median_speed_km_per_s": 1.5, "median_lifetime_ps": 9.0, "percent_of_heat_capacity_that_carries_half_the_heat": 4.6}, "heat_carriers_along_the_best_direction": {"median_speed_km_per_s": 1.4, "median_lifetime_ps": 6.9, "percent_of_heat_capacity_that_carries_half_the_heat": 5.3}, "heat_carriers_along_the_worst_direction": {"median_speed_km_per_s": 0.95, "median_lifetime_ps": 21, "percent_of_heat_capacity_that_carries_half_the_heat": 0.32}, "frequency_below_which_heat_is_carried_cm-1": {"50%": 38, "90%": 83}, "percent_of_heat_by_frequency_cm-1": {"0 to 20": 21, "20 to 40": 30, "40 to 60": 19, "60 to 80": 18, "80 to 100": 6, "100 to 120": 3, "over 120": 3}, "percent_of_heat_by_branch": {"1": 18, "2": 23, "3": 18, "4": 5, "5": 9, "6": 7, "7 to 18": 20}, "modes_that_carry_the_most_heat": [{"branch": 3, "at": "q = (0, 1/11, 0)", "equivalent_wavevectors": 2, "frequency_cm-1": 16, "speed_km_per_s": 3.2, "lifetime_ps": 61, "percent_of_heat": 1.3}, {"branch": 3, "at": "q = (1/19, 0, 0)", "equivalent_wavevectors": 2, "frequency_cm-1": 18, "speed_km_per_s": 3.8, "lifetime_ps": 40, "percent_of_heat": 1.2}, {"branch": 3, "at": "q = (1/19, 0, −1/9)", "equivalent_wavevectors": 2, "frequency_cm-1": 19, "speed_km_per_s": 3.7, "lifetime_ps": 39, "percent_of_heat": 1.1}, {"branch": 3, "at": "q = (1/19, −1/11, 0)", "equivalent_wavevectors": 2, "frequency_cm-1": 21, "speed_km_per_s": 3.3, "lifetime_ps": 38, "percent_of_heat": 0.8}, {"branch": 3, "at": "q = (0, 1/11, −1/9)", "equivalent_wavevectors": 2, "frequency_cm-1": 16, "speed_km_per_s": 2.7, "lifetime_ps": 46, "percent_of_heat": 0.7}, {"branch": 2, "at": "q = (0, 1/11, 0)", "equivalent_wavevectors": 2, "frequency_cm-1": 8, "speed_km_per_s": 1.6, "lifetime_ps": 120, "percent_of_heat": 0.6}, {"branch": 2, "at": "q = (0, 0, 1/9)", "equivalent_wavevectors": 2, "frequency_cm-1": 6, "speed_km_per_s": 1.4, "lifetime_ps": 140, "percent_of_heat": 0.6}, {"branch": 2, "at": "q = (1/19, −1/11, 0)", "equivalent_wavevectors": 2, "frequency_cm-1": 15, "speed_km_per_s": 2.4, "lifetime_ps": 58, "percent_of_heat": 0.6}], "heat_capacity_weighted_anharmonic_linewidth_percent_of_frequency": 1.6, "cubic_forces_at_classical_thermal_displacements_percent_of_harmonic": 19, "four_phonon_percent_of_heat_carrying_phonons_scattering": 15, "tunnelling_percent_of_conductivity": 2}, "structure": {"cell": {"a": 3.849, "b": 6.477, "c": 7.692, "alpha": 97.2, "beta": 102.47, "gamma": 90.5}, "sites": [["Ge", "1a", 0, 0, 0], ["Ge", "1a", 0.1528, 0.5751, 0.292], ["Te", "1a", 0.0392, 0.1877, 0.3216], ["Te", "1a", 0.4128, 0.1046, 0.8005], ["Se", "1a", 0.02, 0.6314, 0.9882], ["Se", "1a", 0.7349, 0.7234, 0.4626]], "relaxed_in": "r²SCAN+rVV10", "starting_structure": "a calculated one from the Alexandria database"}, "ground_state": {"method": "r²SCAN+rVV10", "program": "dft", "energy_above_hull_meV_per_atom": 72, "magnetic_order": "none"}, "notes_on_the_results": {"notes": ["The direction of the lowest principal value lies 1° from the normal to a and b.", "The conductivity would be 23% higher without four-phonon scattering, and 11% lower in the relaxation-time approximation.", "Our own correction for the longest sound waves, which phono3py's mesh samples poorly, gives 6% of the conductivity.", "By the fitted force constants, the lowest optical mode at Γ is 38 cm⁻¹, moving the atoms mostly along a, with 74% of its kinetic energy on Se (73% on Se1) and 26% on Te (24% on Te1); and the lowest mode of the waves that double the cell, at q = (0, 0, 1/2), is 14 cm⁻¹, moving the atoms mostly along b, with 45% of its kinetic energy on Te (25% on Te1 and 20% on Te2), 28% on Se (15% on Se1 and 14% on Se2) and 27% on Ge (14% on Ge2 and 13% on Ge1). Under 40 cm⁻¹ the fit can be off by tens of cm⁻¹, and can hide a weak instability. A mode can be low because its atoms are heavy, so these shares needn't show which atom is held most loosely.", "A separate calculation of its harmonic spectrum, by frozen waves, found no imaginary mode at its own wavevectors.", "The remaining notes are on the crystal's structure and ground state.", "In r²SCAN+rVV10, a gap as narrow as this crystal's is often half the real one, or less."]}, "run_times": {"this_property": ["Drawing of randomly displaced supercells: 1 s on 4 vCPUs (AMD EPYC).", "r²SCAN+rVV10 single point, 300 runs: from 9 s (18 atoms, 36 k-points) to 67 s (24 atoms, 42 k-points) on 16 vCPUs, summing to 2.0 h.", "r²SCAN DFPT permittivity and Born charges with their ground state (6 atoms, 224 k-points, further k-points of its own for the field's response): 3.2 min on 16 vCPUs (Intel Xeon).", "phono3py and FourPhonon, phonon Boltzmann transport with three-phonon scattering and randomly sampled four-phonon processes, after a fit of force constants to given forces (6 atoms, 1,881 three-phonon q-points): 7.7 min on 16 vCPUs (Intel Xeon).", "Together these used 34 vCPU-hours."]}}